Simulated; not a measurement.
{"formula": "Cs2HfF6", "space_group": "P-3m1", "property": "relaxed structure and ground state", "method": {"name": "LAK", "program": "VASP 6.6.1", "in_general": "The crystal is relaxed with density functional theory in VASP, a plane-wave PAW code, using LAK, a meta-GGA functional, with spin. DFT starts from a learned potential's guess (PET-MAD or PET-OMat) where that lies near the starting structure, and from the starting structure too where the guess goes far. A few collinear magnetic orders are tried wherever a moment survives, and the relaxation keeps the starting symmetry unless such an order lowers it. All this is at 0 K, for perfectly ordered crystals, without zero-point energy, spin–orbit coupling, a Hubbard U or long-range dispersion forces. VASP gives the energies, forces and stresses, and our own optimiser moves the atoms and the cell, with the stress corrected for the finite cutoff."}, "values": {"volume_Å3_per_atom": 19.15, "density_g_per_cm3": 5.38, "formation_energy_eV_per_atom": -3.823, "band_gap_eV": 8.12, "least_direct_gap_eV": 8.12, "magnetic_order": "none"}, "structure": {"cell": {"a": 6.36, "c": 4.921}, "sites": [["Cs", "2d", "1/3", "2/3", 0.3043], ["Hf", "1a", 0, 0, 0], ["F", "6i", 0.1526, 0.8474, 0.7747]], "relaxed_in": "LAK", "starting_structure": "a measured one from the Crystallography Open Database", "before_relaxation": {"space_group": "P-3m1", "cell": {"a": 6.39, "c": 5}, "sites": [["Cs", "2d", "1/3", "2/3", 0.308], ["Hf", "1a", 0, 0, 0], ["F", "6i", 0.16, 0.84, 0.802]]}}, "measured": ["Measured at an unlisted temperature: a = 6.390 Å and c = 5.000 Å (Bode and Teufer, Zeitschrift für anorganische und allgemeine Chemie 283, 18, 1956; COD 1534289). The relaxed volume is 2.5% smaller. In the measured cell, the relaxed fractional coordinates put every atom within 0.16 Å of its measured place."], "notes_on_the_results": {"notes": ["Relaxed Cs₂HfF₆: space group P-3m1, 9 atoms in the primitive cell, 19.15 Å³ per atom, 5.38 g/cm³", "Neighbours: Cs has 12 F (3 at 3.05, 6 at 3.21 and 3 at 3.28 Å) [CsF₁₂ anticuboctahedron]. Hf has 6 F at 2.01 Å [HfF₆ octahedron]. F has 1 Hf at 2.01 Å and 4 Cs (1 at 3.05, 2 at 3.21 and 1 at 3.28 Å). The shortest Cs–Hf distance is 3.97 Å.", "DFT ends in this structure both from the starting structure and from a learned potential's guess.", "Formation energy: −3.823 eV per atom, from bcc Cs (space group Im-3m), hcp Hf (space group P6_3/mmc) and F₂ molecules.", "Magnetism: no moments survive from a start with parallel spins.", "Band gap (LAK): 8.12 eV, direct, at Γ. The valence bands are as high at a point near k = (0.06, 0.06, 0), to within 0.01 eV. Here k is in the reciprocal axes of the conventional cell."]}, "run_times": {"this_calculation": ["VASP, LAK single point, 3 runs (9 atoms): from 2.6 min (150 k-points) to 13 min (36 k-points, spin-polarised, light settings) on 4 vCPUs (AMD EPYC), summing to 23 min.", "The learned potential PET-OMat, finite-difference Hessian to precondition DFT's relaxation, 2 runs (9 atoms): 8 to 10 s each on 4 vCPUs (Intel Xeon).", "VASP, LAK relaxation, 2 runs (9 atoms, 36 k-points): 4.3 min (3 steps) and 6.2 min (4 steps) on 4 vCPUs (AMD EPYC).", "VASP, LAK single point with band energies (9 atoms, 60 k-points, bands at 83 k-points): 7.7 min on 4 vCPUs (AMD EPYC).", "Together these used 2.8 vCPU-hours."]}}